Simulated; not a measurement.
{"formula": "Ca2Pd3P", "space_group": "R-3m", "property": "relaxed structure and formation energy", "method": {"name": "r²SCAN", "program": "dft", "known_error": "On alloys and other crystals with few anions or none in our tests, it missed measured formation enthalpies by 0.05 eV per atom and volumes by 1.5% on average. Its competing phases and elements may have used any of our builds. Put on one zero, their energies agreed within 0.13 meV per atom in nine of ten, but about one magnetic run in fifty ended in another state."}, "notes": ["A learned potential took the relaxation's first steps, and DFT finished it. No distortion of lower symmetry was looked for, except any that an order of spins or orbitals brings, so the crystal may be unstable against one.", "The hull is built from a list of measured and predicted phases of these elements, in the same method. Most of those were relaxed by a learned potential and then loosely by DFT, which in a few left the potential's cell as it was.", "In our tests the cohesive energies of 22 transition metals missed by 0.4 eV per atom on average, and a compound carries its elements' errors in proportion.", "The states at the Fermi level are averaged over about 0.1 eV.", "The formation energy is relative to fcc Ca, fcc Pd (ferromagnetic in r²SCAN, unlike the real metal; the moments lower that metal by about 10 meV per Pd atom) and black P (measured enthalpies usually start from red P or else from white P, which lies higher).", "Our list of phases has no other structure of this formula, so none was compared."], "values": {"formation_energy_eV_per_atom": -0.81, "energy_above_hull_meV_per_atom": 114, "cohesive_energy_eV_per_atom": 4.12, "band_gap_eV": 0.0, "states_at_fermi_level_per_eV_per_atom": 0.44, "unenhanced_sommerfeld_coefficient_mJ_per_K2_per_mol_of_atoms": 1.04, "density_g_per_cm3": 6.64, "volume_Å3_per_atom": 17.93, "magnetic_order": "none", "dimensions_of_bonding": 3, "is_polar": false, "nearest_neighbours_Å": {"Pd–P": 2.59, "Ca–Pd": 2.98}, "neighbours": {"Ca": "9 Pd (3 at 2.98 and 6 at 3.17 Å), 4 Ca (1 at 3.10 and 3 at 3.33 Å) and 3 P at 3.22 Å", "Pd": "2 P at 2.59 Å, 4 Pd at 2.76 Å and 6 Ca (2 at 2.98 and 4 at 3.17 Å)", "P": "6 Pd at 2.59 Å and 6 Ca at 3.22 Å [PPd₆Ca₆ icosahedron]"}, "lowest_mixture_of_other_formulas": [{"formula": "CaPd2", "space_group": "Fd-3m", "share_of_atoms": 0.5, "formation_energy_eV_per_atom": -0.716, "structure_is_from": "the Materials Project"}, {"formula": "CaPdP", "space_group": "Pmc2_1", "share_of_atoms": 0.5, "formation_energy_eV_per_atom": -1.133, "structure_is_by_analogy": true}], "energy_above_that_mixture_meV_per_atom": 114}, "structure": {"cell": {"a": 5.522, "c": 12.219}, "sites": [["Ca", "6c", 0, 0, 0.373], ["Pd", "9d", 0.5, 0, 0.5], ["P", "3a", 0, 0, 0]], "relaxed_in": "r²SCAN", "before_relaxation": {"source": "a calculated one from the Alexandria database", "space_group": "R-3m", "cell": {"a": 5.596, "c": 12.191}, "sites": [["Ca", "6c", 0, 0, 0.3729], ["Pd", "9d", 0.5, 0, 0.5], ["P", "3a", 0, 0, 0]]}}, "notes_on_the_results": {"notes": ["Through its 3 P, Ca shares edges with 3 Ca, and corners with 9 Ca (Ca–P–Ca 118 to 180°). That count leaves out Pd.", "No lower state came from starting with parallel spins."]}, "run_times": {"relaxation_and_ground_state": ["The learned potential PET-MAD, first guess at the structure, which DFT may not use (6 atoms): 13 s on 4 vCPUs (AMD EPYC).", "r²SCAN single point, 5 runs (6 atoms): from 6 s (80 k-points, spin-polarised) to 16 s (1,024 k-points) on 4 vCPUs, summing to 45 s.", "r²SCAN relaxation (6 atoms, 7×7×7 k-mesh, 5 steps): 7 s on 4 vCPUs (AMD EPYC).", "r²SCAN single point with band energies (6 atoms, 484 k-points, bands at 247 k-points): 16 s on 4 vCPUs (AMD EPYC).", "Together these used 5.4 vCPU-minutes."]}}